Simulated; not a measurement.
{"property": "hyperfine couplings of a paramagnetic defect, as ESR and ENDOR would see them", "host": "β-Ga₂O₃", "formula": "Ga2O3", "defect": "Ca on a site of Ga next to Zn on a site of Ga", "symbol": "Ca_Ga–Zn_Ga", "charge": -1, "spin_S": "1/2", "lies_on": "site 1 of Ga's 2 kinds (4 O at a mean 1.84 Å in the crystal) and site 2 of Ga's 2 kinds (6 O at a mean 2.00 Å in the crystal)", "method": "Every coupling is calculated by DFT, and not measured, in the plane-wave PAW program VASP 6.6.1 (a patched build), with the tensors as in Szász, Hornos, Marsman and Gali (Phys. Rev. B 88, 075202). Each is under its method's name: the screened hybrid HSE06; DD-PBE0, an unscreened hybrid with a share of 1/ε∞ = 0.265 of exact exchange (with ε∞ from r²SCAN in our DFT code); the meta-GGA r²SCAN; or the GGA PBEsol. With less exact exchange a trapped carrier tends to spread further. The cell has 170 sites, on r²SCAN's lattice from our DFT code, with the Γ point alone, a cutoff of 405 eV and the PAW files Ca_sv_GW, Ga_d_GW, O and Zn_GW. The starting structure and the spin came from an earlier search over sites, shapes and spins, in r²SCAN and HSE06 in our DFT code. HSE06 relaxed it at that spin, aiming at forces under 0.05 eV/Å. Each method was then made self-consistent at that one structure and spin, from HSE06's orbitals. The contact term includes VASP's perturbative term for the core's polarisation at O, which VASP finds with a GGA's potential in every method. It leaves out the frozen core's polarisation at Ca, Ga and Zn. The calculation is scalar-relativistic, with no spin–orbit coupling, and so has no g shift and no orbital term. It has no vibrations either. Nuclear spins, moments and abundances are from EasySpin's table, after Stone (IAEA INDC(NDS)-0658 and 0650). For Zn the quadrupole moment is from Stone's later table (INDC(NDS)-0833).", "lab_check": "For nuclei other than transition-metal guests' own, the method passed its check against 73 measured couplings of 45 centres: HSE06's median error in a coupling's size was 7%, with 65 within 30%. DD-PBE0's was 7%, r²SCAN's 10% and PBEsol's 19%. HSE06's median error in 16 measured quadrupole couplings' sizes was 8%, and 58 of 71 centres had the point group of their source's model. Signs weren't checked, and many of the measured values were read from abstracts or from others' tables. Another 8 measured centres have no finished calculation.", "known_error": "In tests in HSE06 on a few centres, the largest coupling of the atom with the most spin changed by up to 7% in a cell twice as large (5 centres, in SiC, AlN, Si₃N₄ and HfO₂), by up to 3% with a higher cutoff and finer grids (9 centres), and by under 1% when relaxed further (10). In the first two of those tests, weaker couplings changed by up to 11% and 6%. All of those were at the Γ point. For five more centres in smaller cells of InGaZnO₄, In₂O₃ and ZnO, three of them at a mean-value point, the higher cutoff and finer grids changed none by over 4%. In narrower gaps the spin reaches further, and the errors are larger: for Se⁺ in Si, in PBEsol, 512 sites on a mesh changed the nearest Si's coupling by about 20%, and a weaker one by over a factor of two. Each PAW file was tested on a few small radicals or free ions, against all-electron X2C in PySCF in the same functional, with the coupling's operator by our own code. Each isotope below has VASP's error in a for the worst test with s-like spin, and for the worst with pure p or d spin, whose a comes from polarisation alone, where there was such a test. Those errors are percentages of the all-electron HSE06 value, and a positive one lies on the side away from zero. With p or d spin, much of r²SCAN's and PBEsol's difference from HSE06 in a is this error in the core's treatment, so b and the atoms' spins compare the functionals more fairly. The field gradients weren't tested in that way. Quadrupole couplings of B, Zn, Ga, Ge and In may be somewhat off. Searching 61 defects again, with three times the random moves, found a lower state at 7 of their 183 stable charges (4%).", "definitions": "Couplings are for H = S·A·I, with the state's whole spin S, and include the sign of the isotope's magnetic moment. The isotropic part a is the contact term. The axial part b is half of the dipolar principal value of largest size, so an axial tensor has a + 2b along its axis and a − b across it. At g = 2, 28.0 MHz splits a line by 1 mT. Vzz is the electric field gradient's principal value of largest size, and η is |Vxx − Vyy|/|Vzz|. In the methods other than HSE06, b and Vzz are from the principal values whose axes lie nearest to HSE06's. An atom's spin is the net spin, in electrons, of all the space that is nearer to it than to any other atom, so a vacancy's is shared among its neighbours. The parts by angular momentum are those within its PAW sphere, which misses much of a diffuse orbital and can take in some of a neighbour's. Places are in Å from the defect's middle. They and the axes are in the Cartesian frame of the primitive cell below. A small v is a vacancy.", "structure_in_HSE06": {"in_words": "One Ca lies on a 6-fold site of Ga, with 6 O at 2.18 to 2.32 Å. One Zn lies on a 4-fold site of Ga, with 4 O at 1.88 to 1.97 Å. Those two atoms are 3.56 Å apart.", "atoms_as_element_x_y_z_spin": ["Ca 1.56 0.82 0.27 0.00", "Zn -1.56 -0.82 -0.27 0.01", "O -1.89 -0.69 -2.12 0.02", "O -0.35 -2.28 0.07 0.00", "O -2.82 -0.69 1.17 0.00", "O -0.67 0.90 0.10 0.81", "O 2.02 -0.96 -0.90 0.00", "O 1.98 2.63 -0.90 0.00", "O 3.59 0.84 1.18 0.00", "O 1.40 -0.85 1.85 0.00", "O 1.39 2.53 1.84 0.00"]}, "spin_on_all_atoms_by_element": {"HSE06": {"Ca": 0.0, "Ga": -0.01, "O": 1.01, "Zn": 0.01}, "DD-PBE0": {"Ca": 0.0, "Ga": -0.01, "O": 1.01, "Zn": 0.01}, "r²SCAN": {"Ca": 0.0, "Ga": -0.01, "O": 1.0, "Zn": 0.02}, "PBEsol": {"Ca": 0.0, "Ga": -0.01, "O": 0.99, "Zn": 0.03}}, "isotopes": {"⁶⁷Zn": {"I": "5/2", "γ/2π_MHz/T": 2.669, "Q_barn": 0.122, "natural_abundance_percent": 4.1, "tests_on_radicals": {"with s-like spin": {"all_electron_a_in_HSE06_MHz": 577, "VASP's_error_percent": {"HSE06": -2, "r²SCAN": -1, "PBEsol": 0}}, "VASP's_error_in_b_in_HSE06_percent": 3}}, "⁴³Ca": {"I": "7/2", "γ/2π_MHz/T": -2.869, "Q_barn": -0.0408, "natural_abundance_percent": 0.135, "tests_on_radicals": {"with s-like spin": {"all_electron_a_in_HSE06_MHz": -299, "VASP's_error_percent": {"HSE06": 2, "r²SCAN": 3, "PBEsol": 3}}, "VASP's_error_in_b_in_HSE06_percent": -3}}, "¹⁷O": {"I": "5/2", "γ/2π_MHz/T": -5.774, "Q_barn": -0.0256, "natural_abundance_percent": 0.038, "tests_on_radicals": {"with s-like spin": {"all_electron_a_in_HSE06_MHz": -275, "VASP's_error_percent": {"HSE06": 3, "r²SCAN": 15, "PBEsol": 6}}, "with pure p spin": {"all_electron_a_in_HSE06_MHz": -58.8, "VASP's_error_percent": {"HSE06": 5, "r²SCAN": 69, "PBEsol": 19}}, "VASP's_error_in_b_in_HSE06_percent": 2}}, "⁶⁹Ga": {"I": "3/2", "γ/2π_MHz/T": 10.248, "Q_barn": 0.171, "natural_abundance_percent": 60.108, "tests_on_radicals": {"with s-like spin": {"all_electron_a_in_HSE06_MHz": 1783, "VASP's_error_percent": {"HSE06": -1, "r²SCAN": -3, "PBEsol": 0}}, "with pure p spin": {"all_electron_a_in_HSE06_MHz": -310, "VASP's_error_percent": {"HSE06": 22, "r²SCAN": 31, "PBEsol": 5}}, "VASP's_error_in_b_in_HSE06_percent": -2}}}, "about_the_shells": "No symmetry was imposed on the runs. The approximate point group has those of the crystal's operations that keep the nearby atoms within 0.07 Å (0.2 Å in a flexible network, if its bonds match), and the main spins and their couplings within 15%, in HSE06 or on a mesh if one was run. Spins and tensors are averaged over it, since the supercell and its k-point often have less symmetry than the defect. Where they split like nuclei by more than that, the group found is too low. A shell is the nuclei of one element that lie about as far from the defect's middle and whose principal values match within about 5% of the largest, by symmetry or by chance. Its values are their mean, and its place, neighbours and axis are those of one of them. Only the defect's own atoms, those with the most spin and the most strongly coupled are given, and none that lies nearly as close to the defect's image in the next cell. The values are for one frozen structure, whose spin can be gathered on fewer atoms than ESR finds. A real centre that hops or tunnels between like distortions shows their average, and one on another of the host's sites may differ.", "approximate_point_group": "C1", "shells": [{"nucleus": "⁶⁷Zn", "count": 1, "role": "the defect's own", "place_Å": "-1.56 -0.82 -0.27", "from_the_nearest_atom_with_the_most_spin_Å": 1.97, "neighbours": "4 O at 1.88 to 1.97 Å", "spin_on_each_atom": {"HSE06": 0.006, "DD-PBE0": 0.006, "r²SCAN": 0.017, "PBEsol": 0.025}, "spin_in_its_sphere_in_HSE06": {"s": -0.004, "p": -0.006, "d": 0.015}, "isotropic_a_MHz": {"HSE06": -13.8, "DD-PBE0": -13.6, "r²SCAN": -15.6, "PBEsol": -13.9}, "axial_b_MHz": {"HSE06": -1.69, "DD-PBE0": -1.63, "r²SCAN": -2.76, "PBEsol": -3.11}, "principal_values_in_HSE06_MHz": [-17.2, -12.6, -11.7], "axis_of_b_in_HSE06": "0.72 -0.70 0.03", "quadrupole_coupling_eQVzz/h_MHz": {"HSE06": 23.1, "DD-PBE0": 23.3, "r²SCAN": 22.1, "PBEsol": 19.8}, "η_in_HSE06": 0.47}, {"nucleus": "⁴³Ca", "count": 1, "role": "the defect's own", "place_Å": "1.56 0.82 0.27", "from_the_nearest_atom_with_the_most_spin_Å": 2.24, "neighbours": "6 O at 2.18 to 2.32 Å", "spin_on_each_atom": {"HSE06": -0.003, "DD-PBE0": -0.003, "r²SCAN": -0.004, "PBEsol": -0.003}, "spin_in_its_sphere_in_HSE06": {"s": -0.001, "d": -0.002}, "isotropic_a_MHz": {"HSE06": 2.98, "DD-PBE0": 3.01, "r²SCAN": 3.25, "PBEsol": 2.52}, "axial_b_MHz": {"HSE06": -0.18, "DD-PBE0": -0.18, "r²SCAN": -0.12, "PBEsol": -0.12}, "principal_values_in_HSE06_MHz": [3.21, 3.12, 2.62], "axis_of_b_in_HSE06": "0.86 0.00 0.51", "quadrupole_coupling_eQVzz/h_MHz": {"HSE06": 3.07, "DD-PBE0": 3.08, "r²SCAN": 2.91, "PBEsol": 2.62}, "η_in_HSE06": 0.66}, {"nucleus": "¹⁷O", "count": 1, "role": "the one with the most spin in HSE06", "place_Å": "-0.67 0.90 0.10", "neighbours": "1 Ga at 1.86 Å, 1 Zn at 1.97 Å and 1 Ca at 2.24 Å", "spin_on_each_atom": {"HSE06": 0.805, "DD-PBE0": 0.817, "r²SCAN": 0.706, "PBEsol": 0.565}, "spin_in_its_sphere_in_HSE06": {"s": 0.013, "p": 0.655}, "isotropic_a_MHz": {"HSE06": -58.9, "DD-PBE0": -60.2, "r²SCAN": -96.7, "PBEsol": -29.1}, "core's_part_of_a_in_HSE06_MHz": 104, "axial_b_MHz": {"HSE06": -123, "DD-PBE0": -125, "r²SCAN": -109, "PBEsol": -85.7}, "principal_values_in_HSE06_MHz": [-305, 64.9, 63.0], "axis_of_b_in_HSE06": "-0.18 0.03 0.98", "quadrupole_coupling_eQVzz/h_MHz": {"HSE06": -12.8, "DD-PBE0": -13.0, "r²SCAN": -10.7, "PBEsol": -7.41}, "η_in_HSE06": 0.43}, {"nucleus": "⁶⁹Ga", "count": 1, "place_Å": "-1.56 2.49 -0.27", "from_the_nearest_atom_with_the_most_spin_Å": 1.86, "neighbours": "4 O at 1.81 to 1.86 Å", "spin_on_each_atom": {"HSE06": -0.005, "DD-PBE0": -0.005, "r²SCAN": -0.006, "PBEsol": -0.003}, "spin_in_its_sphere_in_HSE06": {"s": -0.005, "p": -0.01, "d": 0.005}, "isotropic_a_MHz": {"HSE06": -78.0, "DD-PBE0": -77.7, "r²SCAN": -77.3, "PBEsol": -63.0}, "axial_b_MHz": {"HSE06": -1.07, "DD-PBE0": -1.07, "r²SCAN": -1.2, "PBEsol": -1.23}, "principal_values_in_HSE06_MHz": [-80.1, -77.8, -76.0], "quadrupole_coupling_eQVzz/h_MHz": {"HSE06": 29.1, "DD-PBE0": 29.5, "r²SCAN": 26.5, "PBEsol": 24.3}, "η_in_HSE06": 0.87}, {"nucleus": "¹⁷O", "count": 1, "place_Å": "-0.91 0.84 2.59", "from_the_nearest_atom_with_the_most_spin_Å": 2.5, "neighbours": "3 Ga at 1.87 to 2.00 Å", "spin_on_each_atom": {"HSE06": 0.126, "DD-PBE0": 0.12, "r²SCAN": 0.155, "PBEsol": 0.172}, "spin_in_its_sphere_in_HSE06": {"s": 0.005, "p": 0.113}, "isotropic_a_MHz": {"HSE06": -34.1, "DD-PBE0": -34.1, "r²SCAN": -39.2, "PBEsol": -24.2}, "core's_part_of_a_in_HSE06_MHz": 18.7, "axial_b_MHz": {"HSE06": -22.1, "DD-PBE0": -21.2, "r²SCAN": -26.3, "PBEsol": -27.5}, "principal_values_in_HSE06_MHz": [-78.2, -12.0, -11.9], "axis_of_b_in_HSE06": "-0.15 -0.02 0.99", "quadrupole_coupling_eQVzz/h_MHz": {"HSE06": 3.5, "DD-PBE0": 3.61, "r²SCAN": 2.9, "PBEsol": 2.81}, "η_in_HSE06": 0.02}, {"nucleus": "⁶⁹Ga", "count": 1, "place_Å": "0.03 2.39 3.06", "from_the_nearest_atom_with_the_most_spin_Å": 3.38, "neighbours": "4 O at 1.83 to 1.87 Å", "spin_on_each_atom": {"HSE06": -0.002, "DD-PBE0": -0.002, "r²SCAN": -0.002, "PBEsol": -0.001}, "spin_in_its_sphere_in_HSE06": {"s": -0.001, "p": -0.002, "d": 0.001}, "isotropic_a_MHz": {"HSE06": -16.4, "DD-PBE0": -15.7, "r²SCAN": -22.8, "PBEsol": -21.7}, "axial_b_MHz": {"HSE06": 0.41, "DD-PBE0": 0.4, "r²SCAN": 0.54, "PBEsol": 0.65}, "principal_values_in_HSE06_MHz": [-17.0, -16.7, -15.6], "axis_of_b_in_HSE06": "0.06 0.30 0.95", "quadrupole_coupling_eQVzz/h_MHz": {"HSE06": -18.1, "DD-PBE0": -18.1, "r²SCAN": -17.7, "PBEsol": -17.5}, "η_in_HSE06": 0.5}, {"nucleus": "⁶⁹Ga", "count": 1, "place_Å": "0.03 -0.71 3.05", "from_the_nearest_atom_with_the_most_spin_Å": 3.43, "neighbours": "4 O at 1.83 to 1.87 Å", "spin_on_each_atom": {"HSE06": -0.001, "DD-PBE0": -0.001, "r²SCAN": -0.001, "PBEsol": -0.001}, "spin_in_its_sphere_in_HSE06": {"s": -0.001, "p": -0.001, "d": 0.001}, "isotropic_a_MHz": {"HSE06": -15.0, "DD-PBE0": -14.3, "r²SCAN": -20.1, "PBEsol": -18.9}, "axial_b_MHz": {"HSE06": 0.34, "DD-PBE0": 0.33, "r²SCAN": 0.47, "PBEsol": 0.6}, "principal_values_in_HSE06_MHz": [-15.6, -15.1, -14.3], "axis_of_b_in_HSE06": "0.01 -0.25 0.97", "quadrupole_coupling_eQVzz/h_MHz": {"HSE06": -17.2, "DD-PBE0": -17.2, "r²SCAN": -16.9, "PBEsol": -16.9}, "η_in_HSE06": 0.65}, {"nucleus": "¹⁷O", "count": 1, "place_Å": "0.42 0.84 -2.67", "from_the_nearest_atom_with_the_most_spin_Å": 2.98, "neighbours": "3 Ga at 1.86 to 1.98 Å", "spin_on_each_atom": {"HSE06": 0.022, "DD-PBE0": 0.021, "r²SCAN": 0.03, "PBEsol": 0.035}, "spin_in_its_sphere_in_HSE06": {"s": 0.001, "p": 0.021}, "isotropic_a_MHz": {"HSE06": -2.63, "DD-PBE0": -2.74, "r²SCAN": -3.49, "PBEsol": -0.58}, "core's_part_of_a_in_HSE06_MHz": 3.53, "axial_b_MHz": {"HSE06": -4.36, "DD-PBE0": -4.22, "r²SCAN": -5.58, "PBEsol": -5.92}, "principal_values_in_HSE06_MHz": [-11.3, 1.74, 1.71], "axis_of_b_in_HSE06": "-0.26 0.02 0.97", "quadrupole_coupling_eQVzz/h_MHz": {"HSE06": 5.6, "DD-PBE0": 5.6, "r²SCAN": 5.37, "PBEsol": 5.49}, "η_in_HSE06": 0.12}], "agreement_between_methods": {"about": "Each is against HSE06. The overlap is 1 − Σ|s − s′|/Σ(|s| + |s′|) over all atoms, and is 1 where their spins are the same. The counts and the mean are over the shells above that have a principal value of 5 MHz or more in HSE06, and the mean is of the changes' sizes, in the principal value whose axis lies nearest to that of HSE06's largest. DD-PBE0 has nearly HSE06's share of exact exchange in this host, so their agreement is little test.", "DD-PBE0": {"overlap_of_the_atoms'_spins": 0.99, "shells_with_the_same_sign_of_a": "7 of 7", "same_strongest_shell": true, "mean_change_in_the_largest_principal_value_percent": 2}, "r²SCAN": {"overlap_of_the_atoms'_spins": 0.9, "shells_with_the_same_sign_of_a": "7 of 7", "same_strongest_shell": true, "mean_change_in_the_largest_principal_value_percent": 21}, "PBEsol": {"overlap_of_the_atoms'_spins": 0.77, "shells_with_the_same_sign_of_a": "7 of 7", "same_strongest_shell": true, "mean_change_in_the_largest_principal_value_percent": 21}}, "host_crystal": {"space_group": "C2/m", "primitive_cell_Å": ["0.0000 3.0398 0.0000", "-1.3888 0.0000 5.6410", "6.1283 -1.5199 0.0022"], "supercell_matrix": [[-2, -2, -1], [-4, 1, 0], [1, -1, -2]], "nearest_image_Å": 12.6}, "run_times": ["a rough start in PBEsol or PBEsol+U, an HSE06 relaxation, and the couplings in HSE06 and then in the three other methods, in VASP (170 atoms): 7,790 s on 32 vCPUs (Intel Xeon)."]}